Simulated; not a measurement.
{"formula": "Cu[B(OH)4]Cl", "space_group": "P4/n", "property": "infrared spectrum", "method": {"name": "r²SCAN, from the harmonic vibrations at Γ and the Born charges, with those charges from Berry phases, and with the electronic permittivity in HSE06", "program": "dft", "known_error": "In our tests of r²SCAN on 200 measured infrared and Raman lines of 41 crystals, half of the frequencies were within 1.6% and nine in ten within 7%, soft ones worst, but no intensity was compared with a measurement; none of those tests was on a magnet."}, "notes": ["In our tests HSE06's electronic permittivity was 5% below the measured one in MnO, and 7 to 25% below PBEsol+U's in four oxides.", "By symmetry, the optical modes are 8Ag + 7Bg + 9Eg, seen in Raman spectra alone; 8Au + 8Eu, seen in infrared spectra alone; and 6Bu, seen in neither.", "Only a few kinds of bond are examined in naming a mode's motion, so it may also stretch others.", "The magnetic order has less symmetry than the atoms, and the modes are averaged over its domains, so any splitting that it causes is left out.", "The lines are at their harmonic, transverse frequencies. Stability away from Γ wasn't calculated. Intensities are areas, averaged over directions and for a mole of the formula as it's written. A relative one has the largest as 100, and is null where symmetry forbids the line. Brackets give the direction of the field that is absorbed. Only the main shares of the kinetic energy are given.", "Harmonic stretches of bonds to H lie several per cent above the real ones.", "The remaining notes are on the crystal's structure and ground state.", "r²SCAN can choose the wrong magnetic order, or give one to a crystal that really has none."], "caution": "The crystal's structure or ground state is in some doubt; see the notes after the results.", "values": {"infrared_active_lines": 16, "strongest_line_cm-1": 3501, "its_intensity_km_per_mol": 3542, "total_intensity_km_per_mol": 8556, "highest_polar_longitudinal_frequency_cm-1": 3584, "lines": [{"frequency_cm-1": 88, "symmetry": "Ag", "relative_intensity": null, "raman_active": true, "kinetic_energy": "Cu 83%"}, {"frequency_cm-1": 109, "symmetry": "Au (∥ c)", "relative_intensity": 3, "raman_active": false, "kinetic_energy": "Cu 52%, Cl 44%"}, {"frequency_cm-1": 116, "symmetry": "Eg", "relative_intensity": null, "raman_active": true, "kinetic_energy": "Cl 56%, O 24%, Cu 18%"}, {"frequency_cm-1": 129, "symmetry": "Eg", "relative_intensity": null, "raman_active": true, "kinetic_energy": "Cu 40%, Cl 38%, O 19%"}, {"frequency_cm-1": 132, "symmetry": "Eu (⊥ c)", "relative_intensity": 3, "raman_active": false, "kinetic_energy": "Cl 78%"}, {"frequency_cm-1": 146, "symmetry": "Ag", "relative_intensity": null, "raman_active": true, "kinetic_energy": "Cl 85%"}, {"frequency_cm-1": 146, "symmetry": "Bg", "relative_intensity": null, "raman_active": true, "kinetic_energy": "O 81%, B 15%", "motion": "shifts H₄BO₄ groups"}, {"frequency_cm-1": 194, "symmetry": "Eu (⊥ c)", "relative_intensity": 0, "raman_active": false, "kinetic_energy": "O 81%", "motion": "turns H₄BO₄ groups"}, {"frequency_cm-1": 203, "symmetry": "Au (∥ c)", "relative_intensity": 0, "raman_active": false, "kinetic_energy": "O 43%, Cl 35%"}, {"frequency_cm-1": 229, "symmetry": "Ag", "relative_intensity": null, "raman_active": true, "kinetic_energy": "O 86%", "motion": "turns H₄BO₄ groups"}, {"frequency_cm-1": 229, "symmetry": "Eg", "relative_intensity": null, "raman_active": true, "kinetic_energy": "O 71%"}, {"frequency_cm-1": 257, "symmetry": "Bu", "relative_intensity": null, "raman_active": false, "kinetic_energy": "O 92%", "motion": "turns H₄BO₄ groups"}, {"frequency_cm-1": 388, "symmetry": "Eg", "relative_intensity": null, "raman_active": true, "kinetic_energy": "O 64%, Cu 23%", "motion": "stretches Cu–O"}, {"frequency_cm-1": 390, "symmetry": "Eu (⊥ c)", "relative_intensity": 2, "raman_active": false, "kinetic_energy": "O 54%, Cu 36%", "motion": "stretches Cu–O"}, {"frequency_cm-1": 396, "symmetry": "Au (∥ c)", "relative_intensity": 0, "raman_active": false, "kinetic_energy": "O 87%", "motion": "bends H₄BO₄ groups"}, {"frequency_cm-1": 416, "symmetry": "Bg", "relative_intensity": null, "raman_active": true, "kinetic_energy": "O 71%, H 25%", "motion": "bends H₄BO₄ groups"}, {"frequency_cm-1": 444, "symmetry": "Bu", "relative_intensity": null, "raman_active": false, "kinetic_energy": "O 89%", "motion": "bends H₄BO₄ groups"}, {"frequency_cm-1": 465, "symmetry": "Ag", "relative_intensity": null, "raman_active": true, "kinetic_energy": "O 88%", "motion": "bends H₄BO₄ groups"}, {"frequency_cm-1": 532, "symmetry": "Eu (⊥ c)", "relative_intensity": 13, "raman_active": false, "kinetic_energy": "H 65%, O 29%", "motion": "bends H₄BO₄ groups"}, {"frequency_cm-1": 535, "symmetry": "Eg", "relative_intensity": null, "raman_active": true, "kinetic_energy": "O 48%, H 43%", "motion": "bends H₄BO₄ groups"}, {"frequency_cm-1": 581, "symmetry": "Bg", "relative_intensity": null, "raman_active": true, "kinetic_energy": "O 80%", "motion": "bends H₄BO₄ groups"}, {"frequency_cm-1": 600, "symmetry": "Eu (⊥ c)", "relative_intensity": 1, "raman_active": false, "kinetic_energy": "O 53%, H 41%", "motion": "bends H₄BO₄ groups"}, {"frequency_cm-1": 621, "symmetry": "Bu", "relative_intensity": null, "raman_active": false, "kinetic_energy": "H 88%", "motion": "bends H₄BO₄ groups"}, {"frequency_cm-1": 624, "symmetry": "Au (∥ c)", "relative_intensity": 0, "raman_active": false, "kinetic_energy": "O 77%, H 16%", "motion": "bends H₄BO₄ groups"}, {"frequency_cm-1": 627, "symmetry": "Bg", "relative_intensity": null, "raman_active": true, "kinetic_energy": "H 76%, O 22%", "motion": "bends H₄BO₄ groups"}, {"frequency_cm-1": 628, "symmetry": "Eg", "relative_intensity": null, "raman_active": true, "kinetic_energy": "H 59%, O 36%", "motion": "bends H₄BO₄ groups"}, {"frequency_cm-1": 630, "symmetry": "Au (∥ c)", "relative_intensity": 11, "raman_active": false, "kinetic_energy": "H 92%", "motion": "bends H₄BO₄ groups"}, {"frequency_cm-1": 663, "symmetry": "Ag", "relative_intensity": null, "raman_active": true, "kinetic_energy": "H 86%", "motion": "bends H₄BO₄ groups"}, {"frequency_cm-1": 786, "symmetry": "Bu", "relative_intensity": null, "raman_active": false, "kinetic_energy": "O 89%", "motion": "stretches B–O symmetrically"}, {"frequency_cm-1": 811, "symmetry": "Ag", "relative_intensity": null, "raman_active": true, "kinetic_energy": "O 88%", "motion": "stretches B–O symmetrically"}, {"frequency_cm-1": 913, "symmetry": "Eu (⊥ c)", "relative_intensity": 31, "raman_active": false, "kinetic_energy": "B 59%, O 24%, H 17%", "motion": "stretches B–O antisymmetrically"}, {"frequency_cm-1": 954, "symmetry": "Eg", "relative_intensity": null, "raman_active": true, "kinetic_energy": "B 61%, O 20%, H 18%", "motion": "stretches B–O antisymmetrically"}, {"frequency_cm-1": 975, "symmetry": "Bg", "relative_intensity": null, "raman_active": true, "kinetic_energy": "B 67%, O 29%", "motion": "stretches B–O antisymmetrically"}, {"frequency_cm-1": 1056, "symmetry": "Au (∥ c)", "relative_intensity": 15, "raman_active": false, "kinetic_energy": "B 67%, O 31%", "motion": "stretches B–O antisymmetrically"}, {"frequency_cm-1": 1191, "symmetry": "Ag", "relative_intensity": null, "raman_active": true, "kinetic_energy": "H 87%", "motion": "bends H₄BO₄ groups"}, {"frequency_cm-1": 1208, "symmetry": "Bu", "relative_intensity": null, "raman_active": false, "kinetic_energy": "H 87%", "motion": "bends H₄BO₄ groups"}, {"frequency_cm-1": 1235, "symmetry": "Au (∥ c)", "relative_intensity": 0, "raman_active": false, "kinetic_energy": "H 82%", "motion": "bends H₄BO₄ groups"}, {"frequency_cm-1": 1252, "symmetry": "Bg", "relative_intensity": null, "raman_active": true, "kinetic_energy": "H 83%", "motion": "bends H₄BO₄ groups"}, {"frequency_cm-1": 1258, "symmetry": "Eg", "relative_intensity": null, "raman_active": true, "kinetic_energy": "H 74%, B 15%", "motion": "bends H₄BO₄ groups"}, {"frequency_cm-1": 1261, "symmetry": "Eu (⊥ c)", "relative_intensity": 43, "raman_active": false, "kinetic_energy": "H 73%, B 17%", "motion": "bends H₄BO₄ groups"}, {"frequency_cm-1": 3501, "symmetry": "Eu (⊥ c)", "relative_intensity": 100, "raman_active": false, "kinetic_energy": "H 94%", "motion": "stretches O–H"}, {"frequency_cm-1": 3504, "symmetry": "Eg", "relative_intensity": null, "raman_active": true, "kinetic_energy": "H 94%", "motion": "stretches O–H"}, {"frequency_cm-1": 3517, "symmetry": "Bg", "relative_intensity": null, "raman_active": true, "kinetic_energy": "H 94%", "motion": "stretches O–H"}, {"frequency_cm-1": 3523, "symmetry": "Bu", "relative_intensity": null, "raman_active": false, "kinetic_energy": "H 94%", "motion": "stretches O–H"}, {"frequency_cm-1": 3562, "symmetry": "Ag", "relative_intensity": null, "raman_active": true, "kinetic_energy": "H 94%", "motion": "stretches O–H"}, {"frequency_cm-1": 3567, "symmetry": "Au (∥ c)", "relative_intensity": 18, "raman_active": false, "kinetic_energy": "H 94%", "motion": "stretches O–H"}]}, "structure": {"origin_choice": 2, "cell": {"a": 6.131, "c": 5.672}, "sites": [["Cu", "2c", 0.25, 0.25, 0.1275], ["H", "8g", 0.0651, 0.5941, 0.245], ["B", "2a", 0.25, 0.75, 0], ["O", "8g", 0.0632, 0.8056, 0.8496], ["Cl", "2c", 0.25, 0.25, 0.6426]], "relaxed_in": "r²SCAN", "starting_structure": "a measured one from the Crystallography Open Database"}, "ground_state": {"method": "r²SCAN", "program": "dft", "energy_above_hull_meV_per_atom": 3, "magnetic_order": "antiferromagnetic"}, "notes_on_the_results": {"notes": ["The Born charges, as means over directions and each element's atoms, are 2.07 for Cu, 0.56 for H, 2.45 for B, −1.38 for O and −1.25 for Cl. A line's dipole needn't follow from the mean Born charges, since their principal values run from 0.25 to 1.04 for H and from −2.00 to −0.82 for O.", "The remaining notes are on the crystal's structure and ground state.", "Without a U, the gap in r²SCAN of a compound with moments on an open d shell can be several times too narrow."]}, "run_times": {"this_property": ["r²SCAN finite-difference Γ-point phonons with their ground state (44 atoms, 45 k-points, spin-polarised): 20 min on 16 vCPUs (Intel Xeon).", "r²SCAN single point with Berry-phase polarisation, 34 runs (44 atoms, 4×4×4 k-mesh, spin-polarised): 24 to 97 s each on 16 vCPUs, summing to 28 min.", "HSE06 single point (44 atoms, 16 k-points, spin-polarised): 32 s on 16 vCPUs (AMD EPYC).", "HSE06 DFPT permittivity and Born charges with their ground state (44 atoms, 16 k-points, further k-points of its own for the field's response, spin-polarised): 13 min on 32 vCPUs (Intel Xeon).", "Together these used 20 vCPU-hours."]}}